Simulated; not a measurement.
{"formula": "SrPt5", "space_group": "P6/mmm", "property": "Raman spectrum", "method": {"name": "harmonic modes at Γ, from force constants by perturbation theory in r²SCAN", "program": "The DFT code, with our own scripts for the modes and their symmetries", "known_error": "In our tests on 8 metals, half of 23 measured Raman lines were met within 2.1%, but three were 13 to 15% off."}, "notes": ["The lines' areas aren't calculated.", "The k-points can move a metal's low modes far: in our tests a denser mesh raised one by half in one metal, and made a large imaginary one real in another.", "The values leave out spin–orbit coupling."], "caution": "Some of these results are doubtful; see the notes after them.", "structure": {"cell": {"a": 5.447, "c": 4.362}, "sites": [["Sr", "1a", 0, 0, 0], ["Pt", "2c", "1/3", "2/3", 0], ["Pt", "3g", 0.5, 0, 0.5]], "relaxed_in": "r²SCAN", "starting_structure": "a measured one from the Crystallography Open Database"}, "values": {"lines_allowed_by_symmetry": 1, "strongest_line_cm-1": 100, "strongest_line_percent_of_area": null, "strongest_line_efficiency_1e-9_per_cm_per_sr": null, "total_efficiency_1e-9_per_cm_per_sr": null, "lines": [{"frequency_cm-1": 100, "symmetry": "E2g", "kinetic_energy_and_motion": "Pt 100%"}], "optical_modes_by_where_symmetry_allows_them": {"Raman": "E2g", "infrared": "2A2u + 3E1u", "neither Raman nor infrared": "B1g + B1u + B2u + E2u"}}, "ground_state": {"method": "r²SCAN", "program": "dft", "energy_above_hull_meV_per_atom": 0, "magnetic_order": "none"}, "notes_on_the_results": {"notes": ["In r²SCAN the crystal has no gap, so any laser would be in resonance.", "A separate calculation of its harmonic spectrum, by frozen waves, found no imaginary mode at its own wavevectors."]}, "run_times": {"this_property": ["r²SCAN DFPT Γ-point phonons with their ground state (6 atoms, 972 k-points): 4.4 min on 16 vCPUs (AMD EPYC)."]}}